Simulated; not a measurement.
{"series": "A free film of antipolar orthorhombic (Pbca) HfO2 with (001) faces, 6 layers of cations thick, at its crystal's own lattice, with n × (H2O taken up) on each face of the cell", "what_changes": "the number n", "about": "These values are gathered from the members' own records, and the series may have further members that aren't given here. A pair of members is compared in the methods that have both. The methods disagree on it if two put it in opposite orders, each by more than any stated margin, and it's otherwise too close to tell if one is within that margin. Signs are counted likewise. A percentage is null where the mean size is within the margin. Agreement between methods doesn't show that they're right.", "quantities": [{"quantity": "the mean surface energy of its two faces, against free H2O at 0 K, in J/m²", "methods_and_checks": ["Single points, in VASP unless another code is named, on r²SCAN+rVV10 structures that the learned potential PET-MAD searched, at 0 K with static nuclei. One-shot HSE06 is HSE06's energy and levels on r²SCAN+rVV10's orbitals, without self-consistency. r²SCAN+rVV10's adsorption energies of water, with no vibrations, against 10 heats measured on oxides' powders: 39% off on average (our mark is 25%), and 10 are too large in size; the changes between them are 59% off (mark 50%), and 26 of 33 go the right way. This missed our marks. r²SCAN+rVV10's adsorption energies of water and ammonia, with no vibrations, against 6 from thermal desorption off single faces of TiO2 and MgO: 24% off on average (our mark is 25%), and 5 are too large in size; the changes between them are 40% off (mark 50%), and 6 of 6 go the right way. This met our marks. r²SCAN+rVV10's surface energies with water, against 7 measured on powders: 62% off on average (our mark is 25%), and 0 are too large in size; the changes between them are 92% off (mark 50%), and 13 of 17 go the right way. This missed our marks. A search with twice the effort, from another seed, found a lower form, by over 0.02 J/m², in 3 of 34 films with an ending or moved ions that keep their phase. The largest gain was 0.09 J/m², or 8% of their mean surface energy. The records give the forms so found, but a film with no such start may have missed as much."], "members": [{"member": "n = 2", "note": "The bare film that its change counts from lies on another cut of the crystal, so that change includes rearranging the film from one cut to the other. The bare film that its change counts from is only metastable, 0.16 J/m² over one that has left the phase, in r²SCAN+rVV10.", "r²SCAN+rVV10": 0.661, "r²SCAN": 0.494, "PBEsol": 0.468, "LDA": 0.493, "one-shot HSE06": 0.446}, {"member": "n = 5", "note": "The bare film that its change counts from lies on another cut of the crystal, so that change includes rearranging the film from one cut to the other. The bare film that its change counts from is only metastable, 0.16 J/m² over one that has left the phase, in r²SCAN+rVV10. Some of its molecules are on no cation, and its levels depend on how those are turned, so they aren't compared.", "r²SCAN+rVV10": -0.386, "r²SCAN": -0.408, "PBEsol": -0.5, "LDA": -0.925, "one-shot HSE06": -0.262}], "agreement": {"margin": 0.02, "all methods": {"on_each_member's_sign": {"agree": 2, "disagree": 0}, "on_each_pair's_order": {"agree": 1, "disagree": 0}}, "r²SCAN against r²SCAN+rVV10": {"on_each_member's_sign": {"agree": 2, "disagree": 0}, "on_each_pair's_order": {"agree": 1, "disagree": 0}, "mean_difference": -0.0945, "mean_absolute_difference_as_percent_of_the_mean_size": 18.1, "mean_absolute_difference_in_changes_between_members_as_percent_of_their_mean_size": 13.8}, "PBEsol against r²SCAN+rVV10": {"on_each_member's_sign": {"agree": 2, "disagree": 0}, "on_each_pair's_order": {"agree": 1, "disagree": 0}, "mean_difference": -0.153, "mean_absolute_difference_as_percent_of_the_mean_size": 29.3, "mean_absolute_difference_in_changes_between_members_as_percent_of_their_mean_size": 7.5}, "LDA against r²SCAN+rVV10": {"on_each_member's_sign": {"agree": 2, "disagree": 0}, "on_each_pair's_order": {"agree": 1, "disagree": 0}, "mean_difference": -0.354, "mean_absolute_difference_as_percent_of_the_mean_size": 67.5, "mean_absolute_difference_in_changes_between_members_as_percent_of_their_mean_size": 35.4}, "one-shot HSE06 against r²SCAN+rVV10": {"on_each_member's_sign": {"agree": 2, "disagree": 0}, "on_each_pair's_order": {"agree": 1, "disagree": 0}, "mean_difference": -0.0455, "mean_absolute_difference_as_percent_of_the_mean_size": 32.4, "mean_absolute_difference_in_changes_between_members_as_percent_of_their_mean_size": 32.4}}}, {"quantity": "the film's energy over the compound's usual crystal, against free H2O at 0 K, in meV per cation", "methods_and_checks": ["Single points, in VASP unless another code is named, on r²SCAN+rVV10 structures that the learned potential PET-MAD searched, at 0 K with static nuclei. One-shot HSE06 is HSE06's energy and levels on r²SCAN+rVV10's orbitals, without self-consistency. r²SCAN+rVV10's adsorption energies of water, with no vibrations, against 10 heats measured on oxides' powders: 39% off on average (our mark is 25%), and 10 are too large in size; the changes between them are 59% off (mark 50%), and 26 of 33 go the right way. This missed our marks. r²SCAN+rVV10's adsorption energies of water and ammonia, with no vibrations, against 6 from thermal desorption off single faces of TiO2 and MgO: 24% off on average (our mark is 25%), and 5 are too large in size; the changes between them are 40% off (mark 50%), and 6 of 6 go the right way. This met our marks. r²SCAN+rVV10's surface energies with water, against 7 measured on powders: 62% off on average (our mark is 25%), and 0 are too large in size; the changes between them are 92% off (mark 50%), and 13 of 17 go the right way. This missed our marks. A search with twice the effort, from another seed, found a lower form, by over 0.02 J/m², in 3 of 34 films with an ending or moved ions that keep their phase. The largest gain was 0.09 J/m², or 8% of their mean surface energy. The records give the forms so found, but a film with no such start may have missed as much."], "members": [{"member": "n = 2", "note": "The bare film that its change counts from lies on another cut of the crystal, so that change includes rearranging the film from one cut to the other. The bare film that its change counts from is only metastable, 0.16 J/m² over one that has left the phase, in r²SCAN+rVV10.", "r²SCAN+rVV10": 202.7, "r²SCAN": 177.7, "PBEsol": 169.0, "LDA": 162.5, "one-shot HSE06": 177.6}, {"member": "n = 5", "note": "The bare film that its change counts from lies on another cut of the crystal, so that change includes rearranging the film from one cut to the other. The bare film that its change counts from is only metastable, 0.16 J/m² over one that has left the phase, in r²SCAN+rVV10. Some of its molecules are on no cation, and its levels depend on how those are turned, so they aren't compared.", "r²SCAN+rVV10": -80.4, "r²SCAN": -66.2, "PBEsol": -93.0, "LDA": -221.3, "one-shot HSE06": -14.0}], "agreement": {"margin": 3.0, "all methods": {"on_each_member's_sign": {"agree": 2, "disagree": 0}, "on_each_pair's_order": {"agree": 1, "disagree": 0}}, "r²SCAN against r²SCAN+rVV10": {"on_each_member's_sign": {"agree": 2, "disagree": 0}, "on_each_pair's_order": {"agree": 1, "disagree": 0}, "mean_difference": -5.4, "mean_absolute_difference_as_percent_of_the_mean_size": 13.8, "mean_absolute_difference_in_changes_between_members_as_percent_of_their_mean_size": 13.8}, "PBEsol against r²SCAN+rVV10": {"on_each_member's_sign": {"agree": 2, "disagree": 0}, "on_each_pair's_order": {"agree": 1, "disagree": 0}, "mean_difference": -23.1, "mean_absolute_difference_as_percent_of_the_mean_size": 16.4, "mean_absolute_difference_in_changes_between_members_as_percent_of_their_mean_size": 7.5}, "LDA against r²SCAN+rVV10": {"on_each_member's_sign": {"agree": 2, "disagree": 0}, "on_each_pair's_order": {"agree": 1, "disagree": 0}, "mean_difference": -90.5, "mean_absolute_difference_as_percent_of_the_mean_size": 64.0, "mean_absolute_difference_in_changes_between_members_as_percent_of_their_mean_size": 35.6}, "one-shot HSE06 against r²SCAN+rVV10": {"on_each_member's_sign": {"agree": 2, "disagree": 0}, "on_each_pair's_order": {"agree": 1, "disagree": 0}, "mean_difference": 20.7, "mean_absolute_difference_as_percent_of_the_mean_size": 32.3, "mean_absolute_difference_in_changes_between_members_as_percent_of_their_mean_size": 32.3}}}, {"quantity": "the energy of the change from the bare film, against free H2O at 0 K, in eV for each (H2O taken up)", "methods_and_checks": ["Single points, in VASP unless another code is named, on r²SCAN+rVV10 structures that the learned potential PET-MAD searched, at 0 K with static nuclei. One-shot HSE06 is HSE06's energy and levels on r²SCAN+rVV10's orbitals, without self-consistency. r²SCAN+rVV10's adsorption energies of water, with no vibrations, against 10 heats measured on oxides' powders: 39% off on average (our mark is 25%), and 10 are too large in size; the changes between them are 59% off (mark 50%), and 26 of 33 go the right way. This missed our marks. r²SCAN+rVV10's adsorption energies of water and ammonia, with no vibrations, against 6 from thermal desorption off single faces of TiO2 and MgO: 24% off on average (our mark is 25%), and 5 are too large in size; the changes between them are 40% off (mark 50%), and 6 of 6 go the right way. This met our marks. r²SCAN+rVV10's surface energies with water, against 7 measured on powders: 62% off on average (our mark is 25%), and 0 are too large in size; the changes between them are 92% off (mark 50%), and 13 of 17 go the right way. This missed our marks. A search with twice the effort, from another seed, found a lower form, by over 0.02 J/m², in 3 of 34 films with an ending or moved ions that keep their phase. The largest gain was 0.09 J/m², or 8% of their mean surface energy. The records give the forms so found, but a film with no such start may have missed as much."], "members": [{"member": "n = 2", "note": "The bare film that its change counts from lies on another cut of the crystal, so that change includes rearranging the film from one cut to the other. The bare film that its change counts from is only metastable, 0.16 J/m² over one that has left the phase, in r²SCAN+rVV10.", "r²SCAN+rVV10": -2.515, "r²SCAN": -2.324, "PBEsol": -2.113, "LDA": -2.468, "one-shot HSE06": -2.123}, {"member": "n = 5", "note": "The bare film that its change counts from lies on another cut of the crystal, so that change includes rearranging the film from one cut to the other. The bare film that its change counts from is only metastable, 0.16 J/m² over one that has left the phase, in r²SCAN+rVV10. Some of its molecules are on no cation, and its levels depend on how those are turned, so they aren't compared.", "r²SCAN+rVV10": -1.686, "r²SCAN": -1.515, "PBEsol": -1.474, "LDA": -1.908, "one-shot HSE06": -1.309}], "agreement": {"margin": 0.03, "all methods": {"on_each_member's_sign": {"agree": 2, "disagree": 0}, "on_each_pair's_order": {"agree": 1, "disagree": 0}}, "r²SCAN against r²SCAN+rVV10": {"on_each_member's_sign": {"agree": 2, "disagree": 0}, "on_each_pair's_order": {"agree": 1, "disagree": 0}, "mean_difference": 0.181, "mean_absolute_difference_as_percent_of_the_mean_size": 8.6, "mean_absolute_difference_in_changes_between_members_as_percent_of_their_mean_size": 2.4}, "PBEsol against r²SCAN+rVV10": {"on_each_member's_sign": {"agree": 2, "disagree": 0}, "on_each_pair's_order": {"agree": 1, "disagree": 0}, "mean_difference": 0.307, "mean_absolute_difference_as_percent_of_the_mean_size": 14.6, "mean_absolute_difference_in_changes_between_members_as_percent_of_their_mean_size": 22.9}, "LDA against r²SCAN+rVV10": {"on_each_member's_sign": {"agree": 2, "disagree": 0}, "on_each_pair's_order": {"agree": 1, "disagree": 0}, "mean_difference": -0.0875, "mean_absolute_difference_as_percent_of_the_mean_size": 6.4, "mean_absolute_difference_in_changes_between_members_as_percent_of_their_mean_size": 32.4}, "one-shot HSE06 against r²SCAN+rVV10": {"on_each_member's_sign": {"agree": 2, "disagree": 0}, "on_each_pair's_order": {"agree": 1, "disagree": 0}, "mean_difference": 0.384, "mean_absolute_difference_as_percent_of_the_mean_size": 18.3, "mean_absolute_difference_in_changes_between_members_as_percent_of_their_mean_size": 1.8}}}, {"quantity": "the mean surface stress, in N/m", "methods_and_checks": ["Single points, in VASP unless another code is named, on r²SCAN+rVV10 structures that the learned potential PET-MAD searched, at 0 K with static nuclei. One-shot HSE06 is HSE06's energy and levels on r²SCAN+rVV10's orbitals, without self-consistency. It hasn't been checked against measurements. A search with twice the effort, from another seed, found a lower form, by over 0.02 J/m², in 3 of 34 films with an ending or moved ions that keep their phase. The largest gain was 0.09 J/m², or 8% of their mean surface energy. The records give the forms so found, but a film with no such start may have missed as much."], "members": [{"member": "n = 2", "note": "The bare film that its change counts from lies on another cut of the crystal, so that change includes rearranging the film from one cut to the other. The bare film that its change counts from is only metastable, 0.16 J/m² over one that has left the phase, in r²SCAN+rVV10.", "r²SCAN+rVV10": 0.66}, {"member": "n = 5", "note": "The bare film that its change counts from lies on another cut of the crystal, so that change includes rearranging the film from one cut to the other. The bare film that its change counts from is only metastable, 0.16 J/m² over one that has left the phase, in r²SCAN+rVV10. Some of its molecules are on no cation, and its levels depend on how those are turned, so they aren't compared.", "r²SCAN+rVV10": -1.44}]}]}